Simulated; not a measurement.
{"fragment": "SiBr2I", "formula": "SiBr2I", "face": "Mo₃Si(110)", "about": "Part of a network of reactions for the thermal atomic layer deposition of Mo3Si on itself. The slab was cut from the crystal at rev-vdW-DF2's lattice (a = 4.891 Å), and is 6.7 Å thick, with its lowest 44% of atoms held and Si outermost. In rev-vdW-DF2 it had the lowest surface energy of 15 endings of 5 low-index faces that aren't polar, each in its smallest cell, at chemical potentials midway between those of the film's equilibria with its two neighbouring solids. In rev-vdW-DF2's tests of this slab with Cl, CO and an adatom, a finer k-mesh than the energies' moved an energy of adsorption by up to 0.008 eV (0.5%), a wider cell (where the site was the same) by 0.005 eV (0.3%), and more held layers by 0.05 eV (3.1%), where the percentages are of those energies' mean size.", "method": "Plane-wave PAW DFT. rev-vdW-DF2 made the structures and vibrations, from starts that learned potentials proposed, and r²SCAN+rVV10, optB88-vdW and RPBE are single points on those structures. optB88-vdW is close kin to rev-vdW-DF2, so their agreement shows little, and RPBE has no dispersion, so it binds large fragments too weakly. A star marks what is adsorbed. Each fragment is alone in its cell on a clean face, where a film that grows is crowded and rough. Energies are electronic, with no zero-point energy unless they say so. The slab is Mo48Si24, with its lowest 32 atoms held, in a cell of 1.35 nm² by 22.5 Å, with a dipole correction. Its k-mesh is 2×2 shifted for structures and 3×3 shifted for energies, which are extrapolated from a Gaussian smearing of 0.2 eV. Each energy had a search for lower electronic states. rev-vdW-DF2's also tested for a magnet, and the other methods have spin only where it found one. Free molecules and solids were relaxed in rev-vdW-DF2 too, in cells and meshes of their own, and each method has one cutoff for them and the slab. Atoms count as bonded within 1.22 times the sum of their covalent radii plus 0.1 Å, and hollows of different stacking aren't told apart. Wavenumbers are with the slab held still, so by the reduced mass the stretch of a bond to one of its atoms is too low, by up to about half where that atom is much the lighter.", "search": "The learned potential PET-MAD relaxed 112 starts, which were made by docking it at random sites. It then tried 64 changes to the lowest. Another learned potential relaxed 144 more starts. DFT relaxed 5 of the proposed structures.", "known_errors": ["Against 9 binding energies of H, O and small molecules on Ru, Rh and Ir, derived from measurements, the mean absolute error was 0.33 eV (29% of the mean size) in rev-vdW-DF2, 0.49 (43%) in r²SCAN+rVV10, 0.33 (29%) in optB88-vdW and 0.29 (25%) in RPBE. In rev-vdW-DF2, all of them were too strong. RPBE's error is mostly that of NH₃ and two alkanes, which it binds too weakly or not at all. In rev-vdW-DF2, 7 differences between them of over 0.2 eV (0.61 on average) were 25% off, and 100% had the right sign. So rev-vdW-DF2 missed our pass mark (0.2 eV and 25%, with differences under 50% off and 85% right in sign). Trends between faces are barely tested. No measured case had a halogen, a precursor or a large ligand, or was on Mo or a compound.", "A random 75 early fragments were searched again, about three times as hard and from another seed. In rev-vdW-DF2 that found a state over 0.1 eV lower (3% of a mean formation energy) in 6 of them, by at most 0.8 eV. The larger ones among them had had about 50 to 65 starts on PET-MAD, where later ones have 112."], "first_starts_that_became_something_else_on_PET-MAD": {"SiBr2* + I*": 12, "SiBr* + Br* + I*": 10, "SiBrI* + Br*": 8}, "formation_energy_eV": {"reaction": "2 HBr(g) + SiH4(g) + HI(g) → SiBr2I* + 3.5 H2(g)", "rev-vdW-DF2": -4.19, "r²SCAN+rVV10": -4.18, "optB88-vdW": -4.25, "RPBE": -2.82, "range": "1.43 eV, 37% of their mean size (0.07 eV without RPBE)", "signs": "agree"}, "in_rev-vdW-DF2": {"bonded": "Si to 1 Mo and 1 Si; Br to 1 Mo; I to 1 Mo", "bonds_to_the_slab_Å": {"Si2–Mo(s)": [2.46], "Si2–Si(s)": [2.93], "Br3–Mo(s)": [2.83], "I4–Mo(s)": [2.99]}, "own_bonds_Å": {"Br1–Si2": 2.26, "Si2–Br3": 2.43, "Si2–I4": 2.71}, "bader_charge_e": -0.4, "bader_charges_e": {"Br1": -0.63, "Si2": 1.1, "Br3": -0.54, "I4": -0.34}, "work_function_eV": {"clean": 4.7, "with_it": 4.9}, "d_band_centre_of_the_bonded_atoms_when_clean_eV": -0.28, "largest_move_of_a_slab_atom_Å": 0.13, "wavenumbers_cm-1": "33 35 40 62 77 89 94 109 133 223 288 417", "poses_and_their_eV_above_it_on_the_structures_mesh": [["Si to 1 Mo and 1 Si; Br to 1 Mo; I to 1 Mo", 0.0], ["Br to 1 Mo; Si to 1 Mo; I to 1 Mo", 0.0], ["Br to 1 Mo (×2); Si to 1 Mo and 1 Si", 0.21], ["Br to 1 Mo; Si to 1 Mo", 0.26]], "structure_Å": "Br1 0.00 0.00 3.69; Si2 -0.73 -1.17 1.89; Br3 -3.11 -1.27 2.34; I4 0.08 -3.69 2.47; Mo(s) -0.29 -0.81 -0.50; Si(s) -1.82 -3.00 -0.12; Mo(s) -3.41 -1.03 -0.47; Mo(s) 0.55 -3.85 -0.47"}, "run_times": ["a search for a fragment's poses with the learned potential PET-MAD (76 atoms): 372 s on 16 vCPUs (AMD EPYC).", "relaxations with a learned potential, and not DFT (76 atoms): 19 s on one shared H100.", "rev-vdW-DF2 relaxation of a slab, 6 runs (72 to 76 atoms): 31 to 282 s each on 16 vCPUs (AMD EPYC, Intel Xeon).", "rev-vdW-DF2 single point on a slab, with a search for lower electronic states, 3 runs (72 to 76 atoms): 19 to 683 s each on 16 vCPUs (AMD EPYC, Intel Xeon).", "r²SCAN+rVV10 single point on a slab, with a search for lower electronic states, 2 runs (72 to 76 atoms): 95 to 308 s each on 16 vCPUs (AMD EPYC, Intel Xeon).", "optB88-vdW single point on a slab, with a search for lower electronic states, 2 runs (72 to 76 atoms): 30 to 92 s each on 16 vCPUs (AMD EPYC, Intel Xeon).", "RPBE single point on a slab, with a search for lower electronic states, 2 runs (72 to 76 atoms): 39 to 94 s each on 16 vCPUs (AMD EPYC, Intel Xeon).", "rev-vdW-DF2 force constants of an adsorbate by finite differences in the DFT code (76 atoms): 413 s on 16 vCPUs (Intel Xeon)."]}